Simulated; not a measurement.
{"formula": "Sc3CoNi2", "space_group": "P4/mmm", "property": "magnetic ground state among collinear orders", "method": {"name": "r²SCAN", "program": "dft", "known_error": "On metals of V to Ni other than oxides and halides in our tests, it told rightly whether a magnet has a net moment or is an antiferromagnet in 82 of 96, made strong magnets' net moments 14% too large on average, and gave moments to 13 of 22 that have no magnetic order. Its competing phases and elements may have used any of our builds. Put on one zero, their energies agreed within 0.13 meV per atom in nine of ten, but about one magnetic run in fifty ended in another state."}, "notes": ["The moments are spins alone, and a site's is that within a sphere whose radius is about 0.4 of its atom's shortest bond.", "A label such as Sc2 counts that element's sites, in the structure's order.", "The polarisation is averaged over about 0.1 eV.", "Moments that are too large can reverse the polarisation's sign, as they do in iron.", "r²SCAN puts the magnetic metals Cr, Fe and Co too low in energy beside many of their compounds, so one that has been made can seem unstable, most of all where that element is among its competing phases.", "In our tests r²SCAN made most magnetic metals' net moments too large, a few by over half. A weak moment can be several times too large, and even a large one may not be real."], "caution": "Some of these results are doubtful; see the notes after them.", "structure": {"cell": {"a": 3.166, "c": 9.345}, "sites": [["Sc", "1a", 0, 0, 0], ["Sc", "2g", 0, 0, 0.3345], ["Co", "1d", 0.5, 0.5, 0.5], ["Ni", "2h", 0.5, 0.5, 0.1633]], "relaxed_in": "r²SCAN", "starting_structure": "a calculated one from the Alexandria database"}, "values": {"magnetic_order": "ferromagnetic", "kind_of_order_is_decided_in_this_method": true, "net_moment_μB_per_formula_unit": 0.89, "magnetisation_T": 0.11, "site_moments_μB": {"Sc2": -0.17, "Co": 1.32, "Ni": 0.22}, "spin_polarisation_at_fermi_level_percent": 18, "list_of_orders": [{"order": "parallel spins", "energy_meV_per_magnetic_atom": 0}, {"order": "spins opposed in none of the Co–Co pairs at 3.17 Å, none at 4.48 Å and half at 9.34 Å", "energy_meV_per_magnetic_atom": 17.4}, {"order": "spins opposed in none of the Co–Co pairs at 3.17 Å, none at 4.48 Å and all at 9.34 Å", "energy_meV_per_magnetic_atom": 32}, {"order": "spins opposed in half of the Co–Co pairs at 3.17 Å, all at 4.48 Å and none at 9.34 Å", "energy_meV_per_magnetic_atom": 90}, {"order": "spins opposed in all of the Co–Co pairs at 3.17 Å, none at 4.48 Å and none at 9.34 Å", "energy_meV_per_magnetic_atom": 164}]}, "ground_state": {"method": "r²SCAN", "program": "dft", "energy_above_hull_meV_per_atom": 4}, "notes_on_the_results": {"notes": ["By their coarse meshes of k-points, the list's energies can be several meV off.", "This is the lowest state found from nine collinear starts. The list's distances and energies, per Co, are from rougher runs with fewer k-points, on the structure relaxed from parallel spins. With the two compared states relaxed and with the full k-points, the best other state of short period (spins opposed in none of the pairs at 3.17 Å, none at 4.48 Å and all at 9.34 Å) lies 16.5 meV per Co higher. An order that turns over less often, as with two layers up and two down, or unevenly, as with one spin in four, lies closer to parallel spins, at +11.9 meV per Co with the full k-points, but isn't counted as the best other state. The list leaves out further states, from +99 up."]}}